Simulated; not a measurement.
{"formula": "AgScGeS3", "space_group": "Pnma", "property": "relaxed structure and formation energy", "method": {"name": "r²SCAN", "program": "dft", "known_error": "On compounds other than oxides and halides in our tests, it missed measured formation enthalpies by 0.06 eV per atom and volumes by 1.6% on average. Its competing phases and elements may have used any of our builds. Put on one zero, their energies agreed within 0.13 meV per atom in nine of ten, but about one magnetic run in fifty ended in another state."}, "notes": ["A learned potential took the relaxation's first steps, and DFT finished it. No distortion of lower symmetry was looked for, except any that an order of spins or orbitals brings, so the crystal may be unstable against one.", "The hull is built from a list of measured and predicted phases of these elements, in the same method. Most of those were relaxed by a learned potential and then loosely by DFT, which in a few left the potential's cell as it was.", "In our tests the cohesive energies of 22 transition metals missed by 0.4 eV per atom on average, and a compound carries its elements' errors in proportion.", "A label such as S1 counts that element's sites, in the structure's order.", "Our list of phases has no other structure of this formula, so none was compared.", "r²SCAN puts Cu's and Ag's filled d levels too high, so such a compound's gap is typically 0.6 to 1.1 eV too narrow, and can close."], "values": {"formation_energy_eV_per_atom": -0.984, "energy_above_hull_meV_per_atom": 83, "cohesive_energy_eV_per_atom": 4.26, "band_gap_eV": 1.2, "gap_is_direct": false, "least_direct_gap_eV": 1.29, "density_g_per_cm3": 4.26, "volume_Å3_per_atom": 20.88, "magnetic_order": "none", "dimensions_of_bonding": 3, "is_polar": false, "nearest_neighbours_Å": {"Ge–S": 2.35, "Ag–S": 2.45, "Sc–S": 2.54}, "neighbours": {"Ag": "4 S (1 at 2.45, 1 at 2.47 and 2 at 3.19 Å, the nearest two 154° apart) and 2 Ge at 2.89 Å [AgS₄, all to one side, with angles of 68, 74, 85 and 154°; 1 more S at 3.60 Å]", "Sc": "6 S at 2.54 to 2.74 Å and 2 Sc at 3.59 Å [ScS₆ trigonal prism]", "Ge": "3 S (1 at 2.35 and 2 at 2.42 Å) and 2 Ag at 2.89 Å [GeS₃, with angles of 96 and 98°]", "S1": "1 Ge at 2.35 Å, 1 Ag at 2.45 Å and 2 Sc at 2.62 Å", "S2": "2 Ge at 2.42 Å (96° apart), 1 Sc at 2.74 Å and 2 Ag at 3.19 Å", "S3": "1 Ag at 2.47 Å and 3 Sc (2 at 2.54 and 1 at 2.56 Å)"}, "shortest_distances_of_other_pairs_Å": {"Ag–Ag": 3.59, "Ge–Ge": 3.59}, "lowest_mixture_of_other_formulas": [{"formula": "Sc2S3", "space_group": "Fddd", "share_of_atoms": 0.417, "formation_energy_eV_per_atom": -2.197, "structure_is_from": "the Materials Project"}, {"formula": "GeS2", "space_group": "P2_1/c", "share_of_atoms": 0.375, "formation_energy_eV_per_atom": -0.402, "structure_is_from": "the Materials Project"}, {"formula": "Ag", "share_of_atoms": 0.167}, {"formula": "Ge", "share_of_atoms": 0.042}], "energy_above_that_mixture_meV_per_atom": 83}, "structure": {"cell": {"a": 11.593, "b": 3.587, "c": 12.052}, "sites": [["Ag", "4c", 0.1802, 0.25, 0.0836], ["Sc", "4c", 0.487, 0.25, 0.8589], ["Ge", "4c", 0.331, 0.25, 0.3963], ["S", "4c", 0.007, 0.25, 0.1999], ["S", "4c", 0.2604, 0.25, 0.7948], ["S", "4c", 0.3906, 0.25, 0.05]], "relaxed_in": "r²SCAN", "before_relaxation": {"source": "a calculated one from the Open Quantum Materials Database", "space_group": "Pnma", "cell": {"a": 11.65, "b": 3.618, "c": 12.019}, "sites": [["Ag", "4c", 0.1824, 0.25, 0.0868], ["Sc", "4c", 0.4877, 0.25, 0.8569], ["Ge", "4c", 0.3264, 0.25, 0.399], ["S", "4c", 0.0048, 0.25, 0.198], ["S", "4c", 0.2641, 0.25, 0.7935], ["S", "4c", 0.3917, 0.25, 0.0497]]}}, "notes_on_the_results": {"notes": ["Through its 4 S, Ag shares edges with 2 Sc and 1 Ge, and corners with 2 Ag (Ag–S–Ag 68°), 3 Sc and 3 Ge. Through its 6 S, Sc shares edges with 2 Ag and 4 Sc, and corners with 3 Ag and 4 Ge. Through its 3 S, Ge shares an edge with 1 Ag, and corners with 3 Ag, 4 Sc and 2 Ge (Ge–S–Ge 96°).", "The formation energy is relative to fcc Ag, hcp Sc (ferromagnetic in r²SCAN, unlike the real metal; the moments lower that metal by about 40 meV per Sc atom), diamond Ge and orthorhombic S₈.", "No moments survive from a start with parallel spins.", "The band gap is indirect, from a point near k = (0.39, 0, 0) to Γ. At their nearest, the two edges' k-points lie 0.21 Å⁻¹ apart. The least direct gap lies at a point near k = (0.22, 0, 0). Here k is in the reciprocal axes of the conventional cell."]}, "run_times": {"relaxation_and_ground_state": ["The learned potential PET-MAD, first guess at the structure, which DFT may not use (24 atoms): 15 s on 4 vCPUs (AMD EPYC).", "r²SCAN single point (24 atoms, 16 k-points, spin-polarised): 23 s on 4 vCPUs (Intel Xeon).", "r²SCAN single point (24 atoms, 108 k-points): 13 s on 16 vCPUs (AMD EPYC).", "r²SCAN relaxation (24 atoms, 16 k-points, 6 steps): 17 s on 16 vCPUs (Intel Xeon).", "r²SCAN single point with band energies, 2 runs (24 atoms, 16 k-points): 9 s (bands at 24 k-points) and 16 s (bands at 59 k-points) on 16 vCPUs (AMD EPYC).", "r²SCAN single point with band energies (24 atoms, 16 k-points, bands at 8 k-points): 19 s on 4 vCPUs (Intel Xeon).", "Together these used 18 vCPU-minutes."]}}